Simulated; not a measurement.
{"formula": "Zn5TeSe4", "space_group": "R3m", "property": "quasiparticle band gap", "method": {"name": "G₀W₀ from r²SCAN, without phonons or spin–orbit coupling, but for the values that name the coupling", "program": "our DFT code", "known_error": "In our tests on 16 semiconductors with heavy atoms, none an oxide, G₀W₀ from r²SCAN missed the measured band gap by 0.2 eV on average without spin–orbit coupling, and by 0.13 with it."}, "notes": ["For the gap with spin–orbit coupling, each band edge is moved as the coupling moves it in r²SCAN.", "Our DFT code gives the quasiparticle levels, and our own scripts extrapolate them in plane waves and k-points and interpolate them onto a denser mesh of k-points."], "values": {"band_gap_eV": 1.74, "gap_type": "direct", "valence_top_at": "Γ", "conduction_bottom_at": "Γ", "least_direct_gap_eV": 1.74, "numerical_error_eV": 0.06, "quasiparticle_weight_at_valence_top": 0.79, "quasiparticle_weight_at_conduction_bottom": 0.81, "gap_between_the_same_states_in_r²SCAN_eV": 0.98, "gap_between_the_same_states_with_bare_exchange_eV": 6.8, "band_gap_with_spin_orbit_eV": 1.48, "least_direct_gap_with_spin_orbit_eV": 1.48}, "structure": {"cell": {"a": 4.072, "c": 49.845}, "sites": [["Zn", "3a", 0, 0, 0], ["Zn", "3a", 0, 0, 0.1946], ["Zn", "3a", 0, 0, 0.398], ["Zn", "3a", 0, 0, 0.593], ["Zn", "3a", 0, 0, 0.7963], ["Te", "3a", 0, 0, 0.6459], ["Se", "3a", 0, 0, 0.049], ["Se", "3a", 0, 0, 0.2439], ["Se", "3a", 0, 0, 0.4473], ["Se", "3a", 0, 0, 0.8456]], "relaxed_in": "r²SCAN", "starting_structure": "a calculated one from the Alexandria database"}, "ground_state": {"method": "r²SCAN", "program": "our DFT code", "energy_above_hull_meV_per_atom": 20, "band_gap_eV": 0.98, "band_gap_with_spin_orbit_eV": 0.72, "magnetic_order": "none"}, "repeats": [{"of": "G₀W₀", "report": ["VASP repeated G₀W₀ from r²SCAN on the ground state's structure, with its own PAW files, on 4 k-points. A band edge lies off that mesh, so the two codes are taken to differ there as they do on it. VASP also repeated the runs that extrapolate the basis, up to a cutoff of 165 eV in the screening, on a coarse mesh. The corrections for finer meshes and higher cutoffs are our DFT code's.", "Band gap by G₀W₀: 1.79 eV with VASP's runs in place of those of our DFT code, against 1.74 from our DFT code alone.", "G₀W₀ was repeated only on a coarser k-mesh and with the smaller bases, with no estimate of the repeat's own error. The corrections for finer meshes and for the largest basis are our DFT code's in both results, and are unchecked."]}, {"of": "G₀W₀ with spin–orbit coupling", "report": ["VASP repeated G₀W₀ from r²SCAN on the ground state's structure, with its own PAW files, on 4 k-points. A band edge lies off that mesh, so the two codes are taken to differ there as they do on it. VASP also repeated the runs that extrapolate the basis, up to a cutoff of 165 eV in the screening, on a coarse mesh. The corrections for finer meshes and higher cutoffs are our DFT code's. So is the effect of spin–orbit coupling.", "Band gap in G₀W₀, with spin–orbit coupling: 1.53 eV with VASP's runs in place of those of our DFT code, against 1.48 from our DFT code alone.", "G₀W₀ was repeated only on a coarser k-mesh and with the smaller bases, with no estimate of the repeat's own error. The corrections for finer meshes and for the largest basis are our DFT code's in both results, and are unchecked."]}], "notes_on_the_results": {"notes": ["On 49 k-points, with the screening and the empty bands cut off at 100 eV, G₀W₀'s gap is an unconverged 1.79 eV. Extrapolating the mesh, from 25 and 49 points, changes that by +0.04 eV. Extrapolating the basis, by runs with harder PAW files and cutoffs of up to 260 eV on a coarser mesh, and by a remainder that is fitted to higher cutoffs in small cells, changes it by −0.09 eV. An edge lies between the mesh's points, where the correction is interpolated. The numerical error is about ±0.06 eV, mostly from the basis."]}, "run_times": {"this_property": ["Our DFT code, G₀W₀@r²SCAN quasiparticle energies with their ground state, 4 runs (10 atoms): from 9 s (4 k-points, 612 bands, 100 eV screening cutoff) to 40 s (4 k-points, 1,238 bands, 165 eV screening cutoff) on 4 vCPUs (AMD EPYC), summing to 1.8 min.", "Our DFT code, G₀W₀@r²SCAN quasiparticle energies with their ground state, 2 runs (10 atoms): 26 s (49 k-points, 612 bands, 100 eV screening cutoff) and 42 s (4 k-points, 2,362 bands, 260 eV screening cutoff) on 16 vCPUs (AMD EPYC).", "Our DFT code, r²SCAN single point with band energies (10 atoms, 121 k-points, bands at 7 k-points): 9 s on 4 vCPUs (AMD EPYC).", "Our DFT code, r²SCAN+SOC single point with band energies (10 atoms, 100 k-points, with a search for the band edges over many further k-points): 22 s on 16 vCPUs (AMD EPYC).", "Together these used 32 vCPU-minutes."]}}